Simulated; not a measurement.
{"series": "Crystals in I4/mmm with 2 Au and 1 X in the primitive cell: Hall coefficients", "what_changes": "the element X, and at times its site or the structure's type", "about": "These values are gathered from the members' own records, and the series may have further members that aren't given here. A pair of members is compared in the methods that have both. The methods disagree on it if two put it in opposite orders, each by more than any stated margin, and it's otherwise too close to tell if one is within that margin. Signs are counted likewise. A percentage is null where the mean size is within the margin. Agreement between methods doesn't show that they're right.", "quantities": [{"quantity": "the mean weak-field Hall coefficient at 295 K, for equal mean free paths, in 1e-10 m³/C", "methods_and_checks": ["Plane-wave PAW DFT, on perfect crystals at zero pressure, some of which may really be disordered, or stable only at another pressure or temperature. The main method is r²SCAN. Every method takes the main one's 0 K lattice. The transport is semiclassical, and the scattering isn't calculated: all states are assumed to have equal paths. The mean is a third of the Hall tensor's trace, and is negative for electrons. Our Hall coefficients missed their lab check, which was fixed beforehand for equal paths. In 15 nonmagnetic compounds at room temperature, two of them silicides and none an aluminide, the main method's differed from the measured ones by a median 59%, with one sign wrong, and 5 of 14 elements' signs were wrong too. For equal times the compounds' differed by 57%, with no sign wrong. With the phonons' own scattering they differed by 39%, with no sign wrong, in the 14 that gave a value. Most of the measurements are of films or were read off figures, and three doubtful ones were left out. Other studies of three of our worst misses, which we looked for only afterwards, differ from those used by up to tenfold and lie nearer to ours, so these figures may overstate our errors up to twofold."], "members": [{"member": "Au2Be (I4/mmm)", "note": "The mean Hall coefficient's sign depends on the scattering: r²SCAN's for equal paths is the opposite of that for the phonons' own scattering in PBEsol, and so may be wrong. In r²SCAN its bands' parts of the mean Hall coefficient for equal paths nearly cancel, so unequal scattering could change even its sign.", "r²SCAN": -0.182, "PBEsol": -0.144, "LAK": -0.304, "HSE06": -0.118, "r²SCAN with spin–orbit coupling": -0.478}, {"member": "Au2Al (I4/mmm)", "note": "Its lattice has imaginary harmonic phonons at 295 K in r²SCAN, PBEsol and RPBE, of up to 4.7i meV. Whether the real crystal keeps this structure wasn't calculated. In r²SCAN the program warned that its phonons hadn't converged with their meshes.", "r²SCAN": 1.75, "PBEsol": 1.73, "LAK": 1.68, "HSE06": 1.75, "r²SCAN with spin–orbit coupling": 1.81}, {"member": "ScAu2 (I4/mmm)", "note": "The mean Hall coefficient's sign depends on the scattering: r²SCAN's for equal paths is the opposite of that for equal times and the phonons' own scattering in r²SCAN, PBEsol and RPBE, and so may be wrong.", "r²SCAN": 0.257, "PBEsol": 0.208, "LAK": 0.207, "HSE06": 0.329, "r²SCAN with spin–orbit coupling": 0.338}, {"member": "YAu2 (I4/mmm)", "note": "The mean Hall coefficient's sign depends on the scattering: r²SCAN's for equal paths is the opposite of that for the phonons' own scattering in r²SCAN and PBEsol, and so may be wrong. In r²SCAN its bands' parts of the mean Hall coefficient for equal paths nearly cancel, so unequal scattering could change even its sign.", "r²SCAN": -0.016, "PBEsol": -0.108, "LAK": -0.378, "HSE06": 0.105, "r²SCAN with spin–orbit coupling": 0.098}, {"member": "LuAu2 (I4/mmm)", "r²SCAN": -0.188, "PBEsol": -0.477, "LAK": -0.126, "HSE06": -0.118, "r²SCAN with spin–orbit coupling": -0.092}], "agreement": {"margin": 0.05, "all methods": {"on_each_member's_sign": {"agree": 4, "disagree": 1}, "on_each_pair's_order": {"agree": 7, "disagree": 3}}, "PBEsol against r²SCAN": {"on_each_member's_sign": {"agree": 4, "disagree": 0, "too_close_to_tell": 1}, "on_each_pair's_order": {"agree": 8, "disagree": 0, "too_close_to_tell": 2}, "mean_difference": -0.0824, "mean_absolute_difference_as_percent_of_the_mean_size": 20.4, "mean_absolute_difference_in_changes_between_members_as_percent_of_their_mean_size": 16.8}, "LAK against r²SCAN": {"on_each_member's_sign": {"agree": 4, "disagree": 0, "too_close_to_tell": 1}, "on_each_pair's_order": {"agree": 7, "disagree": 2, "too_close_to_tell": 1}, "mean_difference": -0.108, "mean_absolute_difference_as_percent_of_the_mean_size": 27.8, "mean_absolute_difference_in_changes_between_members_as_percent_of_their_mean_size": 21.3}, "HSE06 against r²SCAN": {"on_each_member's_sign": {"agree": 4, "disagree": 0, "too_close_to_tell": 1}, "on_each_pair's_order": {"agree": 9, "disagree": 0, "too_close_to_tell": 1}, "mean_difference": 0.0654, "mean_absolute_difference_as_percent_of_the_mean_size": 13.7, "mean_absolute_difference_in_changes_between_members_as_percent_of_their_mean_size": 5.8}, "r²SCAN with spin–orbit coupling against r²SCAN": {"on_each_member's_sign": {"agree": 4, "disagree": 0, "too_close_to_tell": 1}, "on_each_pair's_order": {"agree": 9, "disagree": 0, "too_close_to_tell": 1}, "mean_difference": 0.011, "mean_absolute_difference_as_percent_of_the_mean_size": 27.0, "mean_absolute_difference_in_changes_between_members_as_percent_of_their_mean_size": 19.8}}}, {"quantity": "the mean weak-field Hall coefficient at 295 K, for equal relaxation times, in 1e-10 m³/C", "methods_and_checks": ["Plane-wave PAW DFT, on perfect crystals at zero pressure, some of which may really be disordered, or stable only at another pressure or temperature. The main method is r²SCAN. Every method takes the main one's 0 K lattice. The transport is semiclassical, and the scattering isn't calculated: all states are assumed to have equal times. The mean is a third of the Hall tensor's trace, and is negative for electrons. Our Hall coefficients missed their lab check, which was fixed beforehand for equal paths. In 15 nonmagnetic compounds at room temperature, two of them silicides and none an aluminide, the main method's differed from the measured ones by a median 59%, with one sign wrong, and 5 of 14 elements' signs were wrong too. For equal times the compounds' differed by 57%, with no sign wrong. With the phonons' own scattering they differed by 39%, with no sign wrong, in the 14 that gave a value. Most of the measurements are of films or were read off figures, and three doubtful ones were left out. Other studies of three of our worst misses, which we looked for only afterwards, differ from those used by up to tenfold and lie nearer to ours, so these figures may overstate our errors up to twofold."], "members": [{"member": "Au2Be (I4/mmm)", "note": "The mean Hall coefficient's sign depends on the scattering: r²SCAN's for equal paths is the opposite of that for the phonons' own scattering in PBEsol, and so may be wrong. In r²SCAN its bands' parts of the mean Hall coefficient for equal paths nearly cancel, so unequal scattering could change even its sign.", "r²SCAN": -0.338, "PBEsol": -0.308, "LAK": -0.37, "HSE06": -0.246, "r²SCAN with spin–orbit coupling": -0.386}, {"member": "Au2Al (I4/mmm)", "note": "Its lattice has imaginary harmonic phonons at 295 K in r²SCAN, PBEsol and RPBE, of up to 4.7i meV. Whether the real crystal keeps this structure wasn't calculated. In r²SCAN the program warned that its phonons hadn't converged with their meshes.", "r²SCAN": 0.537, "PBEsol": 0.531, "LAK": 0.452, "HSE06": 0.464, "r²SCAN with spin–orbit coupling": 0.62}, {"member": "ScAu2 (I4/mmm)", "note": "The mean Hall coefficient's sign depends on the scattering: r²SCAN's for equal paths is the opposite of that for equal times and the phonons' own scattering in r²SCAN, PBEsol and RPBE, and so may be wrong.", "r²SCAN": -1.82, "PBEsol": -1.71, "LAK": -1.8, "HSE06": -2.38, "r²SCAN with spin–orbit coupling": -1.69}, {"member": "YAu2 (I4/mmm)", "note": "The mean Hall coefficient's sign depends on the scattering: r²SCAN's for equal paths is the opposite of that for the phonons' own scattering in r²SCAN and PBEsol, and so may be wrong. In r²SCAN its bands' parts of the mean Hall coefficient for equal paths nearly cancel, so unequal scattering could change even its sign.", "r²SCAN": -1.71, "PBEsol": -1.7, "LAK": -1.74, "HSE06": -1.76, "r²SCAN with spin–orbit coupling": -1.42}, {"member": "LuAu2 (I4/mmm)", "r²SCAN": -2.1, "PBEsol": -2.07, "LAK": -2.04, "HSE06": -2.15, "r²SCAN with spin–orbit coupling": -1.77}], "agreement": {"margin": 0.05, "all methods": {"on_each_member's_sign": {"agree": 5, "disagree": 0}, "on_each_pair's_order": {"agree": 8, "disagree": 1, "too_close_to_tell": 1}}, "PBEsol against r²SCAN": {"on_each_member's_sign": {"agree": 5, "disagree": 0}, "on_each_pair's_order": {"agree": 9, "disagree": 0, "too_close_to_tell": 1}, "mean_difference": 0.0348, "mean_absolute_difference_as_percent_of_the_mean_size": 2.9, "mean_absolute_difference_in_changes_between_members_as_percent_of_their_mean_size": 3.7}, "LAK against r²SCAN": {"on_each_member's_sign": {"agree": 5, "disagree": 0}, "on_each_pair's_order": {"agree": 10, "disagree": 0}, "mean_difference": -0.0134, "mean_absolute_difference_as_percent_of_the_mean_size": 3.5, "mean_absolute_difference_in_changes_between_members_as_percent_of_their_mean_size": 5.1}, "HSE06 against r²SCAN": {"on_each_member's_sign": {"agree": 5, "disagree": 0}, "on_each_pair's_order": {"agree": 9, "disagree": 1}, "mean_difference": -0.128, "mean_absolute_difference_as_percent_of_the_mean_size": 12.7, "mean_absolute_difference_in_changes_between_members_as_percent_of_their_mean_size": 19.6}, "r²SCAN with spin–orbit coupling against r²SCAN": {"on_each_member's_sign": {"agree": 5, "disagree": 0}, "on_each_pair's_order": {"agree": 10, "disagree": 0}, "mean_difference": 0.157, "mean_absolute_difference_as_percent_of_the_mean_size": 13.5, "mean_absolute_difference_in_changes_between_members_as_percent_of_their_mean_size": 14.3}}}, {"quantity": "the mean weak-field Hall coefficient at 295 K, for the phonons' own scattering, in 1e-10 m³/C", "methods_and_checks": ["Plane-wave PAW DFT, on perfect crystals at zero pressure, some of which may really be disordered, or stable only at another pressure or temperature. The main method is r²SCAN. The linearised Boltzmann equation was solved at 295 K, at each functional's own 0 K lattice and without spin–orbit coupling, with harmonic phonons and their couplings from density-functional perturbation theory. It leaves out thermal expansion, anharmonicity, defects and all other scattering. The mean is a third of the Hall tensor's trace, and is negative for electrons. Our Hall coefficients missed their lab check, which was fixed beforehand for equal paths. In 15 nonmagnetic compounds at room temperature, two of them silicides and none an aluminide, the main method's differed from the measured ones by a median 59%, with one sign wrong, and 5 of 14 elements' signs were wrong too. For equal times the compounds' differed by 57%, with no sign wrong. With the phonons' own scattering they differed by 39%, with no sign wrong, in the 14 that gave a value. Most of the measurements are of films or were read off figures, and three doubtful ones were left out. Other studies of three of our worst misses, which we looked for only afterwards, differ from those used by up to tenfold and lie nearer to ours, so these figures may overstate our errors up to twofold."], "members": [{"member": "Au2Be (I4/mmm)", "note": "With the phonons' scattering, the methods disagree on the mean Hall coefficient's sign.", "r²SCAN": -0.439, "PBEsol": 0.092, "RPBE": -0.51}, {"member": "Au2Al (I4/mmm)", "note": "Its lattice has imaginary harmonic phonons at 295 K in r²SCAN, PBEsol and RPBE, of up to 4.7i meV. Whether the real crystal keeps this structure wasn't calculated. In r²SCAN the program warned that its phonons hadn't converged with their meshes. There's no value in r²SCAN, PBEsol and RPBE."}, {"member": "ScAu2 (I4/mmm)", "r²SCAN": -0.165, "PBEsol": -0.156, "RPBE": -0.24}, {"member": "YAu2 (I4/mmm)", "note": "With the phonons' scattering, the methods disagree on the mean Hall coefficient's sign.", "r²SCAN": 0.189, "PBEsol": 0.119, "RPBE": -0.198}, {"member": "LuAu2 (I4/mmm)", "r²SCAN": -0.491, "PBEsol": -0.558, "RPBE": -0.906}], "agreement": {"margin": 0.05, "all methods": {"on_each_member's_sign": {"agree": 2, "disagree": 2}, "on_each_pair's_order": {"agree": 3, "disagree": 1, "too_close_to_tell": 2}}, "PBEsol against r²SCAN": {"on_each_member's_sign": {"agree": 3, "disagree": 1}, "on_each_pair's_order": {"agree": 4, "disagree": 1, "too_close_to_tell": 1}, "mean_difference": 0.101, "mean_absolute_difference_as_percent_of_the_mean_size": 52.7, "mean_absolute_difference_in_changes_between_members_as_percent_of_their_mean_size": 81.2}, "RPBE against r²SCAN": {"on_each_member's_sign": {"agree": 3, "disagree": 1}, "on_each_pair's_order": {"agree": 5, "disagree": 0, "too_close_to_tell": 1}, "mean_difference": -0.237, "mean_absolute_difference_as_percent_of_the_mean_size": 73.8, "mean_absolute_difference_in_changes_between_members_as_percent_of_their_mean_size": 58.1}}}, {"quantity": "the transverse magnetoresistance at 295 K, in 10 T and for a path of 10 nm, in %", "methods_and_checks": ["Plane-wave PAW DFT, on perfect crystals at zero pressure, some of which may really be disordered, or stable only at another pressure or temperature. The main method is r²SCAN. Every method takes the main one's 0 K lattice. The transport is semiclassical, and the scattering isn't calculated: all states are assumed to have equal paths. It's a mean over three axes at right angles, and has no lab check."], "members": [{"member": "Au2Be (I4/mmm)", "r²SCAN": 1.3, "PBEsol": 1.3, "LAK": 1.4, "HSE06": 1.3, "r²SCAN with spin–orbit coupling": 1.1}, {"member": "Au2Al (I4/mmm)", "note": "Its lattice has imaginary harmonic phonons at 295 K in r²SCAN, PBEsol and RPBE, of up to 4.7i meV. Whether the real crystal keeps this structure wasn't calculated. In r²SCAN the program warned that its phonons hadn't converged with their meshes.", "r²SCAN": 0.54, "PBEsol": 0.53, "LAK": 0.55, "HSE06": 0.57, "r²SCAN with spin–orbit coupling": 0.51}, {"member": "ScAu2 (I4/mmm)", "r²SCAN": 0.41, "PBEsol": 0.41, "LAK": 0.39, "HSE06": 0.45, "r²SCAN with spin–orbit coupling": 0.42}, {"member": "YAu2 (I4/mmm)", "r²SCAN": 0.48, "PBEsol": 0.48, "LAK": 0.53, "HSE06": 0.43, "r²SCAN with spin–orbit coupling": 0.43}, {"member": "LuAu2 (I4/mmm)", "r²SCAN": 0.53, "PBEsol": 0.59, "LAK": 0.48, "HSE06": 0.51, "r²SCAN with spin–orbit coupling": 0.49}], "agreement": {"margin": 0.01, "all methods": {"on_each_member's_sign": {"agree": 5, "disagree": 0}, "on_each_pair's_order": {"agree": 7, "disagree": 3}}, "PBEsol against r²SCAN": {"on_each_member's_sign": {"agree": 5, "disagree": 0}, "on_each_pair's_order": {"agree": 9, "disagree": 0, "too_close_to_tell": 1}, "mean_difference": 0.01, "mean_absolute_difference_as_percent_of_the_mean_size": 2.1, "mean_absolute_difference_in_changes_between_members_as_percent_of_their_mean_size": 7.6}, "LAK against r²SCAN": {"on_each_member's_sign": {"agree": 5, "disagree": 0}, "on_each_pair's_order": {"agree": 8, "disagree": 1, "too_close_to_tell": 1}, "mean_difference": 0.018, "mean_absolute_difference_as_percent_of_the_mean_size": 7.1, "mean_absolute_difference_in_changes_between_members_as_percent_of_their_mean_size": 20.1}, "HSE06 against r²SCAN": {"on_each_member's_sign": {"agree": 5, "disagree": 0}, "on_each_pair's_order": {"agree": 8, "disagree": 1, "too_close_to_tell": 1}, "mean_difference": 0.0, "mean_absolute_difference_as_percent_of_the_mean_size": 4.3, "mean_absolute_difference_in_changes_between_members_as_percent_of_their_mean_size": 12.5}, "r²SCAN with spin–orbit coupling against r²SCAN": {"on_each_member's_sign": {"agree": 5, "disagree": 0}, "on_each_pair's_order": {"agree": 8, "disagree": 0, "too_close_to_tell": 2}, "mean_difference": -0.062, "mean_absolute_difference_as_percent_of_the_mean_size": 10.1, "mean_absolute_difference_in_changes_between_members_as_percent_of_their_mean_size": 23.9}}}]}